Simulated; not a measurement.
{"material": "amorphous La₇₈Ta₁₄Zr₈ oxide", "nominal_atomic_percent": {"La": 29.1, "O": 62.69, "Ta": 5.22, "Zr": 2.99}, "how_its_cells_were_made": "The learned potential PET-MAD-S 1.6 cooled 6 melts of about 99 atoms (starting temperature 3600 to 4400 K) at 84 to 250 K/ps, with its pressure corrected to DFT's, to 45% of their starting temperature, and then to 300 K in a few ps. VASP, in r²SCAN+rVV10 without spin, then relaxed each glass's atoms and volume at 0 K. Springs kept the hot anions from pairing. So fast a quench leaves more disorder than a real glass has, and the composition may really crystallise or unmix.", "cell": "Number 3 of 6. One cell's values scatter about the glass's.", "atoms_in_the_cell": {"La": 29, "O": 62, "Ta": 5, "Zr": 3}, "structure": {"method": "A learned potential's quench, last relaxed in r²SCAN+rVV10 by our DFT code.", "cubic_cell_side_angstrom": 11.733, "positions_angstrom": {"La": [[9.22, 3.51, 8.61], [2.59, 3.55, 8.08], [4.29, 0.58, 10.62], [9.43, 3.83, 0.72], [5.31, 7.25, 5.01], [8.19, 4.14, 4.6], [0.71, 6.08, 10.11], [5.22, 10.11, 7.64], [2.3, 9.36, 10.92], [9.22, 0.49, 2.93], [3.11, 0.47, 4.95], [3.57, 4.06, 4.22], [6.21, 9.91, 1.62], [2.82, 3.53, 0.62], [8.48, 0.3, 11.19], [10.73, 9.55, 9.25], [2.2, 7.65, 6.87], [8.28, 7.05, 2.61], [11.39, 1.83, 6.04], [5.78, 3.93, 9.94], [0.72, 6.51, 3.5], [1.26, 0.39, 1.94], [10.7, 9.34, 1.09], [8.42, 7.42, 6.96], [0.26, 1.4, 10.16], [5.96, 2.01, 2.08], [5.92, 2.01, 6.7], [11.15, 9.53, 4.96], [4.75, 7.2, 9.59]], "O": [[9.0, 7.52, 0.12], [4.47, 10.0, 9.82], [10.77, 11.25, 11.18], [1.54, 1.34, 7.88], [9.11, 1.67, 6.96], [6.83, 0.04, 3.23], [5.16, 11.31, 5.44], [10.94, 11.72, 7.83], [1.68, 4.35, 2.64], [6.06, 0.15, 0.29], [11.5, 7.09, 5.72], [8.27, 1.91, 1.27], [6.71, 8.93, 6.19], [4.22, 5.78, 0.03], [7.09, 11.59, 6.99], [4.04, 8.77, 0.77], [4.49, 7.89, 7.32], [4.88, 2.71, 11.72], [6.32, 7.48, 1.23], [8.62, 10.92, 9.06], [10.28, 5.21, 10.5], [4.62, 8.5, 3.25], [1.38, 9.83, 1.32], [8.59, 10.5, 1.2], [3.06, 6.13, 5.28], [4.88, 5.71, 2.97], [0.15, 8.27, 10.93], [2.53, 7.11, 2.06], [2.2, 1.16, 11.64], [2.5, 7.56, 9.47], [3.18, 11.13, 2.93], [10.55, 8.0, 3.06], [9.52, 9.53, 6.96], [1.63, 8.75, 4.32], [7.84, 4.84, 10.76], [11.43, 3.45, 7.71], [1.25, 10.93, 9.5], [4.22, 5.08, 8.8], [11.11, 10.97, 2.91], [8.01, 4.73, 2.43], [7.28, 7.02, 9.17], [1.18, 5.72, 7.86], [11.54, 2.41, 1.46], [9.75, 2.21, 10.46], [0.81, 11.5, 5.67], [10.12, 2.57, 4.0], [7.35, 9.07, 3.58], [6.19, 3.03, 4.55], [3.63, 2.59, 6.06], [7.54, 6.37, 4.9], [9.01, 11.26, 5.16], [10.79, 4.93, 2.53], [9.39, 5.15, 6.74], [7.01, 3.49, 8.01], [3.74, 2.37, 2.59], [1.6, 3.76, 10.32], [3.02, 10.63, 7.01], [4.68, 1.99, 8.84], [0.31, 4.29, 5.01], [9.94, 7.24, 8.93], [0.54, 9.34, 7.4], [1.13, 1.9, 3.92]], "Ta": [[1.31, 11.14, 7.56], [0.03, 3.35, 3.11], [4.51, 6.9, 1.53], [9.0, 11.46, 7.27], [8.78, 6.51, 10.33]], "Zr": [[7.02, 10.56, 4.91], [11.39, 5.28, 6.59], [2.76, 9.14, 2.7]]}}, "density": {"method": "The volume that VASP's r²SCAN+rVV10 gave after the learned potential's quench.", "known_error": "It was 4% from the measured density (root mean square) in 45 oxide glasses and dense films.", "g_per_cm3": 6.37}, "thermal_conductivity": {"method": "Calculated by the harmonic theory of Allen and Feldman, in r²SCAN+rVV10 without spin, by our plane-wave PAW DFT code. That relaxed the cell's atoms again at its volume, to 0.003 eV/Å, and found its force constants by perturbation theory, at 500 eV and Γ. They were interpolated to 4×4×4 wavevectors, with the long-ranged forces of the Born charges. A mode's diffusivity sums its couplings to the others by the heat flux, and we gave that sum's delta function a Gaussian's standard deviation of 0.86 meV, which is four spacings of the lower half of the modes. The modes have Bose–Einstein statistics, and the structure is frozen at every temperature. Anharmonicity, the long free paths of sound waves, any electrons' heat and a film's interfaces are left out.", "known_error": "It usually reads low, and it failed its check on films. For about 55 bulk oxide glasses at room temperature, it gave a median 0.8 of the measured value, and 0.65 to 1.1 for eight in ten. About a quarter of those were measured as diffusivities, which we multiplied by our own heat capacities. For 19 oxide and nitride films the median was 0.8 too, but that range was 0.5 to 1.6, and it predicted the changes between one laboratory's films no better than assuming none. In–Zn and In–Ga–Zn oxides read 0.45 to 0.75, and no oxide of Hf or Zr could be checked. Other temperatures are nearly unchecked, and the cold values can be much lower still, as Si₃N₄'s was at 100 K.", "at_300_k_w_per_m_k": 0.702, "along_x_y_and_z_at_300_k_w_per_m_k": [0.698, 0.701, 0.708], "by_temperature_w_per_m_k": {"100 K": 0.397, "150 K": 0.523, "200 K": 0.608, "250 K": 0.664, "300 K": 0.702, "400 K": 0.747, "500 K": 0.77, "600 K": 0.784}}, "dielectric_response": {"method": "Perturbation theory in r²SCAN+rVV10 by our DFT code, on a shifted 2×2×2 mesh, with the ions' part from the harmonic modes at Γ. One soft mode can dominate that part in a cell.", "known_error": "These weren't themselves checked against measurements. In 356 oxide cells both constants were a median 2% above those of a method in VASP, whose static constant erred by about 25% against measured oxides. That one was 1.6 to 1.8 times too high for five of nine films with much La or Zr, and only 0.4 to 0.6 of the four highest measured constants, those of Nb₂O₅, SrTa₂O₆, LaLuO₃ and a bismuth borate.", "electronic_dielectric_constant": 4.21, "static_dielectric_constant": 22.2, "mean_born_charges_e": {"La": 4.11, "O": -2.6, "Ta": 5.54, "Zr": 4.68}}, "notes_on_the_results": {"remarks": ["2 of the 6 melts showed Bragg peaks at first, and ended amorphous only when cooled again, faster."]}, "run_times": ["r²SCAN+rVV10 relaxation, perturbation theory with a field and Allen–Feldman sums in our DFT code (99 atoms): 749 s on 16 vCPUs (AMD EPYC)."]}